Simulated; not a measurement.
{"compound": "Cr(C4H6)(CO)4", "formula": "C8H6CrO4", "g_per_mol": 218.1, "ligands_with_charges_guessed_from_their_bond_lengths": {"C4H6": "C=CC=C, bound by 4 C", "CO": "[C-]#[O+], bound by 1 C"}, "crystal": "The start is a measured structure (at 137 K, Reiss and Finze, 2011, doi:10.1107/S1600536811004636; COD 2229507). As it's used here, it's in P-1 and is made of molecules, with 2 C8H6CrO4 in a primitive cell.", "method": "Plane-wave PAW DFT in VASP 6.6.1, at 520 eV, without spin–orbit coupling. rev-vdW-DF2 relaxed the crystal, with its cell and in its starting symmetry unless a mode at Γ proved clearly unstable, and the free molecule. r²SCAN-D4, r²SCAN+rVV10 and, in all but the dearest crystals, PBE0-D4 are single points on those structures. The compound is taken to stay this crystal and to evaporate whole: melting, other crystal forms, the loss of a ligand and decomposition weren't calculated, so a value doesn't show that it can be sublimed. Each molecule is in a cube that keeps it over 9 Å from its images, with a dipole correction. The crystal's k-mesh is 3×3×2 for its energies, in a primitive cell of 6.4×6.7×10.9 Å. PBE0's exact exchange is cut off at 7 Å in both phases. No larger or smaller molecule was tried in the vapour. Every method shares rev-vdW-DF2's harmonic vibrations. The crystal has no thermal expansion or disorder, which overstates the entropy of sublimation and the pressure. The gas is ideal, with one conformer and any mirror image. Above its melting point the real pressure is the liquid's, which is lower. The vibrations come from finite differences, of 0.007 Å in the gas and 0.007 Å in the crystal, in a cell of 114 atoms at one k-point, with Phonopy and no dipole–dipole correction. Imaginary modes count as real, and none as under 8 cm⁻¹. By our own approximation, each group that can turn has a weak further spring, so that its entropy tends to a free rotor's and doesn't grow without limit.", "known_errors": ["In a check against measurements, rev-vdW-DF2 met our marks for enthalpies and temperatures, but missed our mark for changes between like compounds. They're mostly halides, carbonyls, cyclopentadienyls and β-diketonates, with no amide or alkoxide. Some vibrations, single points and gases' shapes were redone after its first scores.", "On 69 measured crystals the enthalpy's mean error was 13% in rev-vdW-DF2, 13% in r²SCAN-D4, 19% in r²SCAN+rVV10 and 11% in PBE0-D4, with biases of +8%, +3%, +17% and +3%. Part of that is the measurements', as two of one compound differ by 13% on average, in the 39 that have several. In rev-vdW-DF2 the change between 92 like pairs was off by 14 kJ/mol (81% of its mean size), with the right sign in 40 of the 53 changes of 10 kJ/mol or more.", "On 29, the kelvins at which a measured pressure is reached were off by 8%, 12%, 8% and 12%, in that order of methods, and the pressures by a mean 1.0, 1.6, 1.0 and 1.7 powers of ten. For the 16 metal-organics, hypothetical packings included, log10 of the calculated pressure over the measured one averaged +1.2, +1.9, +0.1 and +2.4, and 9 M(acac)3's entropies of sublimation were 12 to 20% too high, which r²SCAN+rVV10's high enthalpies offset.", "Hypothetical packings were off by 24% in 25 enthalpies and 15% in 6 temperatures, in rev-vdW-DF2. The worst temperature, ZrBr4's, was off by -44%.", "A second DFT program, our DFT code, repeated 44 early crystals' static energies on the same structures. It differed by a mean 1.5% in r²SCAN+rVV10, but was always lower in rev-vdW-DF2: by 4 to 7% for compounds with carbon, and by up to 18% for halides.", "In small crystals, 680 eV (six tested) or finer grids (five) moved the static energies by 0.6% at most. Another 3 Å on the least vacuum and the mesh's least repeat (eleven) moved them by up to 0.3%, or 2% in SbI3. A larger cell for the vibrations moved six crystals' entropies by up to 1.6%, and their lowest optical modes by up to 7%, but in 39 whose first cell had forces of over 0.04 eV/Å it moved the entropy by up to 6%, and in 17 of those a low mode by 10 to 58%. ", "For a random 30 early molecules of over 35 atoms, a longer search of the gas's shapes, from another seed, gained at most 0.6 kJ/mol (0.3% of the static energy). "], "spin": {"net_unpaired_electrons": "0", "about": "No other spin of the crystal's own molecule was calculated."}, "sublimation": [{"change": "Cr(C4H6)(CO)4, crystal → Cr(C4H6)(CO)4, gas", "static_energy_kJ_per_mol": {"rev-vdW-DF2": 85.6, "r²SCAN-D4": 84.2, "r²SCAN+rVV10": 92.9, "PBE0-D4": 81.1, "range": "11.8 kJ/mol, 14% of their mean size"}, "enthalpy_at_298_K_kJ_per_mol": {"rev-vdW-DF2": 80.0, "r²SCAN-D4": 78.6, "r²SCAN+rVV10": 87.3, "PBE0-D4": 75.5, "range": "11.8 kJ/mol, 15% of their mean size"}, "entropy_at_298_K_and_1_bar_J_per_mol_K": 204, "zero_point_change_kJ_per_mol": -3.7}], "vapour_pressure_over_the_crystal": {"°C": [-25, 25, 75], "log10_Pa": {"r²SCAN-D4": [-0.9, 1.9, 3.9], "r²SCAN+rVV10": [-2.7, 0.4, 2.6], "PBE0-D4": [-0.2, 2.4, 4.3]}, "K_at_which_it_is_133_Pa_(1_Torr)": {"rev-vdW-DF2": 309, "r²SCAN-D4": 303, "r²SCAN+rVV10": 337, "PBE0-D4": 291, "range": "46 K, 15% of their mean size"}}, "parts_of_the_first_static_energy_kJ_per_mol": {"parting_the_rigid_molecules_in_rev-vdW-DF2": 87.6, "their_relaxing_in_the_gas_in_rev-vdW-DF2": -2.0, "the_D4_term_of_r²SCAN-D4": 46.8, "the_D4_term_of_PBE0-D4": 80.1}, "in_rev-vdW-DF2": {"mean_bonds_Å": {"measured": {"Cr–C": 2.067}, "relaxed_crystal": {"Cr–C": 2.055}, "gas": {"Cr–C": 2.05}}, "crystal": {"density_g_per_cm3": 1.678, "short_contacts_between_molecules_Å": {"O···H": 2.42, "O···C": 3.08, "C···H": 2.86, "Cr···O": 3.91}, "lowest_optical_modes_at_Γ_cm-1": "41 45 48 56 60 63 69 74 80 84 92 97", "space_group": "P-1", "hall_symbol": "-P 1", "cell_Å_and_degrees": [6.377, 6.689, 10.92, 82.807, 81.4, 70.052], "fractional_sites": "Cr 0.6656 0.5996 0.7458; O 0.8526 0.2688 0.9526; O 0.4762 0.7503 0.4980; O 0.2946 0.4100 0.8085; O 0.0222 0.2642 0.5999; C 0.7818 0.4073 0.8775; C 0.5498 0.7018 0.5929; C 0.4412 0.4809 0.7812; C 0.8824 0.3938 0.6560; C 0.4091 0.9264 0.7969; C 0.8663 0.8347 0.6863; C 0.5858 0.8533 0.8700; C 0.8148 0.8092 0.8145; H 0.2406 0.9343 0.8395; H 0.4170 0.0290 0.7118; H 0.7547 0.9566 0.6280; H 0.0407 0.7724 0.6454; H 0.5553 0.8083 0.9690; H 0.9480 0.7330 0.8740"}, "gas": {"Cr(C4H6)(CO)4": {"search": "The learned potential OrbMol-v2 relaxed 32 shaken starts, with any groups turned, and no other isomer tried. DFT relaxed the shape that it has in the crystal's start, and the potential's lowest. They ended within 0.3 kJ/mol.", "ligand_atoms_at_bonding_distance": "Cr has 8 C", "dipole_D": 3.99, "symmetry_within_0.3_Å": {"symmetry_number": 1}, "lowest_modes_cm-1": "60 67 72 95 95 97 113 138 288 288 311 402", "structure_Å": "Cr 0.002 0.075 0.025; O 2.293 -0.969 1.718; O -2.257 -0.066 -2.012; O -1.382 -2.298 1.263; O 1.631 -1.222 -2.153; C 1.422 -0.512 1.093; C -1.404 0.028 -1.229; C -0.838 -1.393 0.772; C 0.995 -0.738 -1.305; C -1.466 1.463 1.119; C 0.368 2.118 -0.960; C -0.132 1.744 1.418; C 0.794 2.074 0.369; H -2.109 1.048 1.896; H -1.985 1.975 0.309; H -0.634 2.458 -1.223; H 1.111 2.198 -1.754; H 0.253 1.585 2.427; H 1.855 2.157 0.612"}}}, "run_times": ["r²SCAN single point on a molecule, to choose its spin, in VASP (19 atoms): 128 s on 16 vCPUs (AMD EPYC).", "rev-vdW-DF2 relaxation of a crystal and its cell in VASP (38 atoms): 1,692 s on 16 vCPUs (AMD EPYC).", "rev-vdW-DF2 force constants of a crystal by finite differences in VASP (114 atoms): 5,920 s on 16 vCPUs (Intel Xeon).", "phonons and free energies from the force constants, in Phonopy (38 atoms): 3 s on 4 vCPUs (AMD EPYC).", "single points on a crystal, up to r²SCAN+rVV10, in VASP (38 atoms): 322 s on 16 vCPUs (AMD EPYC).", "single points on a crystal, up to PBE0, in VASP (38 atoms): 5,009 s on 16 vCPUs (Intel Xeon).", "rev-vdW-DF2 single point on a molecule in its crystal's shape, in VASP (19 atoms): 100 s on 16 vCPUs (AMD EPYC).", "a search of a molecule's shapes, with the learned potential OrbMol-v2 (19 atoms): 67 s on 8 vCPUs (AMD EPYC).", "rev-vdW-DF2 relaxation of a molecule in VASP, 2 runs (19 atoms): 775 to 835 s each on 16 vCPUs (AMD EPYC).", "rev-vdW-DF2 force constants of a molecule by finite differences in VASP (19 atoms): 2,082 s on 16 vCPUs (AMD EPYC).", "single points on a molecule, up to r²SCAN+rVV10, in VASP (19 atoms): 323 s on 16 vCPUs (AMD EPYC).", "single points on a molecule, up to PBE0, in VASP (19 atoms): 194 s on 16 vCPUs (AMD EPYC)."]}